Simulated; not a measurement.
{"step": "CoH(PF2)(PF3)2* → CoH(PF3)2* + PF2*", "face": "CoAl(110)", "about": "Part of a network of reactions for the thermal atomic layer deposition of CoAl on itself. The slab was cut from the crystal at rev-vdW-DF2's lattice (a = 2.839 Å), and is 6.2 Å thick, with its lowest 50% of atoms held and Al and Co outermost. It's the face that NiAl and RhAl have lowest in rev-vdW-DF2, and its surface energy is 5% above that of CoAl's own lowest, (210), at the middle of the film's range of chemical potentials. In rev-vdW-DF2's tests of this slab with Cl, CO and an adatom, a finer k-mesh than the energies' moved an energy of adsorption by up to 0.02 eV (0.8%), a wider cell (where the site was the same) by 0.006 eV (0.3%), and more held layers by 0.04 eV (1.9%), where the percentages are of those energies' mean size. The clean slab has no moment in rev-vdW-DF2, but r²SCAN+rVV10 has a magnetic state that is 41 meV an atom lower, which isn't used.", "method": "Plane-wave PAW DFT in our DFT code. rev-vdW-DF2 made the structures and vibrations, from starts that learned potentials proposed, and r²SCAN+rVV10, optB88-vdW and RPBE are single points on those structures. optB88-vdW is close kin to rev-vdW-DF2, so their agreement shows little, and RPBE has no dispersion, so it binds large fragments too weakly. A star marks what is adsorbed. Each fragment is alone in its cell on a clean face, where a film that grows is crowded and rough. Energies are electronic, with no zero-point energy unless they say so. The slab is Al56Co56, with its lowest 56 atoms held, in a cell of 1.60 nm² by 25 Å, with a dipole correction. Its k-mesh is 2×2 shifted for structures and 2×2 shifted for energies, which are extrapolated from a Gaussian smearing of 0.2 eV. Each energy had a search for lower electronic states. rev-vdW-DF2's also tested for a magnet, and the other methods have spin only where it found one. Wavenumbers are with the slab held still, so by the reduced mass the stretch of a bond to one of its atoms is too low, by up to about half where that atom is much the lighter. Reactants and products are each at their lowest found, and apart, from runs that aren't among those timed here. Atoms count as bonded within 1.22 times the sum of their covalent radii plus 0.1 Å, and hollows of different stacking aren't told apart.", "search": "The learned potential PET-MAD began 18 scans and 40 guesses with the bonds half made, and refined the lowest, which it also tried at 24 other places. Another learned potential climbed from 32 copies of the lowest tops. DFT tried 2 of the lowest paths, and a lower one may exist. Moves between sites and conformers are taken to be faster than the step. One calculator jumped between all these structures, which is the likely cause of any warning on its trajectory's energy.", "known_errors": ["Against 15 barriers of small molecules on Ru, Rh, Ir and NiAl, derived from measurements (three are those of functionals that match molecular beams, one of them RPBE), the mean absolute error was 0.41 eV (46% of the mean size) in rev-vdW-DF2, 0.50 (55%) in r²SCAN+rVV10, 0.35 (39%) in optB88-vdW and 0.16 (18%) in RPBE. On average rev-vdW-DF2 put the 7 from the gas 0.56 eV (77%) too low, the 5 splittings on the surface 0.29 eV (31%) too low and the 3 recombinations 0.28 eV (22%) too high. In rev-vdW-DF2, 29 differences between them of over 0.2 eV (0.87 on average) were 58% off, and 86% had the right sign. So rev-vdW-DF2 missed our pass mark (0.2 eV and 25%, with differences under 50% off and 85% right in sign). RPBE met it. Trends between faces are barely tested. No measured case had a halogen, a precursor or a large ligand, or was on Mo or a silicide.", "In all 26 whole reactions that were checked against tabulated enthalpies (of metal halides, carbonyls and RuO₄), all four methods put the way from the gaseous precursor to the film too far uphill, by a mean 1.6 to 1.9 eV a molecule (47% to 57% of the mean size). Their spread doesn't show this error, and how it's shared among the steps is unknown.", "A random 162 steps were searched again on PET-MAD alone, about three times as hard and from another seed. In rev-vdW-DF2 its top was over 0.1 eV lower (about 14% of a typical barrier) in 24, and that much higher in 11. Only 10 of the lower ones were converged saddles that lead to the products, and those were at most 0.5 eV lower.", "As a test of the program alone, VASP made r²SCAN+rVV10 single points on the same structures for 1099 steps of smaller fragments without spin. Its barriers differed from our DFT code's by a mean 0.004 eV (0.6% of their mean size), and by at most 0.03."], "outcome": "The top is a saddle that was converged on DFT's forces, with a negative curvature along its mode. DFT relaxations from its two sides gave the structures before and after it. Those could stop at 0.05 eV/Å, so either may be a shelf and no true minimum.", "top_above_the_reactants_eV": {"rev-vdW-DF2": 0.68, "r²SCAN+rVV10": 0.73, "optB88-vdW": 0.68, "RPBE": 0.54, "range": "0.19 eV, 29% of their mean size (0.05 eV without RPBE)"}, "reaction_energy_eV": {"rev-vdW-DF2": 0.04, "r²SCAN+rVV10": 0.12, "optB88-vdW": 0.08, "RPBE": -0.15, "range": "0.27 eV, of values near zero (0.08 eV without RPBE)", "signs": "differ, but only by RPBE's"}, "rates": {"about": "By transition-state theory, at kT/h over the highest in free energy of the top and the two sides, with no tunnelling, diffusion or count of equivalent paths. Where two fragments meet, a constant is per site, and is to be multiplied by both coverages. The adsorbate's atoms vibrate harmonically on a rigid slab, with imaginary modes and those under 50 cm⁻¹ raised to that, which understates the entropy of what is loosely bound.", "°C": [200, 300, 400], "forward": {"rev-vdW-DF2_zero_point_change_to_the_top_eV": -0.03, "rev-vdW-DF2_prefactor_over_the_top_at_300_°C_per_s": "6.3e+12", "log10_rate_constant_per_s": {"rev-vdW-DF2": [5.7, 7.0, 7.9], "r²SCAN+rVV10": [5.2, 6.6, 7.5], "optB88-vdW": [5.8, 7.0, 7.9], "RPBE": [7.3, 8.3, 9.0], "range": [2.1, 1.7, 1.5], "range_without_RPBE": [0.6, 0.4, 0.4]}}, "backward": {"rev-vdW-DF2_zero_point_change_to_the_top_eV": -0.03, "rev-vdW-DF2_prefactor_over_the_top_at_300_°C_per_s": "2.3e+12", "log10_rate_constant_per_s": {"rev-vdW-DF2": [5.8, 6.9, 7.8], "r²SCAN+rVV10": [6.1, 7.2, 8.0], "optB88-vdW": [6.2, 7.3, 8.1], "RPBE": [5.3, 6.5, 7.4], "range": [0.9, 0.8, 0.7], "range_without_RPBE": [0.4, 0.4, 0.3]}}}, "in_rev-vdW-DF2": {"apart": {"CoH(PF2)(PF3)2*": "Co to 2 Al and 1 Co; P to 2 Al and 2 Co; H to 1 Al and 1 Co", "CoH(PF3)2*": "Co to 2 Al and 2 Co; H to 1 Co", "PF2*": "P to 2 Al and 2 Co"}, "along_the_path": {"before": {"eV_against_the_top_on_the_structures_mesh": -0.39, "parting_Co1–P11_Å": 2.28, "bonded": "Co to 2 Al and 2 Co; P to 2 Al and 2 Co; H to 1 Co"}, "top": {"eV_against_the_top_on_the_structures_mesh": 0.0, "parting_Co1–P11_Å": 3.66, "bonded": "Co to 1 Al and 1 Co; P to 2 Al and 2 Co; H to 1 Co"}, "after": {"eV_against_the_top_on_the_structures_mesh": -0.42, "parting_Co1–P11_Å": 4.73, "bonded": "Co to 2 Al and 1 Co; P to 2 Al and 2 Co; H to 1 Al and 1 Co"}}, "at_the_top": {"bonds_to_the_slab_Å": {"Co1–Co(s)": [2.3], "Co1–Al(s)": [2.4], "P11–Co(s)": [2.11, 2.12], "P11–Al(s)": [2.72, 2.72], "H13–Co(s)": [1.67]}, "own_bonds_Å": {"Co1–P3": 2.06, "F2–P3": 1.58, "P3–F4": 1.58, "P3–F5": 1.59, "Co1–P7": 2.06, "F6–P7": 1.59, "P7–F8": 1.59, "P7–F9": 1.59, "F10–P11": 1.61, "P11–F12": 1.62, "Co1–H13": 1.65}, "bader_charge_e": -1.24, "bader_charges_e": {"Co1": -0.28, "F2": -0.79, "P3": 2.34, "F4": -0.79, "F5": -0.81, "F6": -0.82, "P7": 2.28, "F8": -0.79, "F9": -0.8, "F10": -0.8, "P11": 1.15, "F12": -0.8}, "work_function_eV": {"clean": 5.01, "with_it": 5.51}, "d_band_centre_of_the_bonded_atoms_when_clean_eV": -0.72, "largest_move_of_a_slab_atom_Å": 0.2, "wavenumbers_cm-1": "45i 24 28 36 39 47 73 79 90 123 126 131 172 182 204 212 225 234 307 314 330 341 345 357 375 410 480 493 498 725 752 767 779 789 796 821 849 902 1294", "structure_Å": "Co1 0.00 0.00 1.83; F2 1.99 -0.69 4.15; P3 0.72 -1.20 3.34; F4 -0.17 -1.61 4.58; F5 1.28 -2.65 3.01; F6 -0.97 2.83 2.86; P7 -1.09 1.25 3.04; F8 -0.82 1.24 4.60; F9 -2.68 1.19 3.14; F10 -3.19 -1.78 2.70; P11 -2.46 -2.70 1.59; F12 -1.79 -3.66 2.71; H13 1.46 0.56 1.30; Al(s) -1.34 0.60 -0.06; Co(s) 1.16 -0.21 -0.15; Al(s) -1.19 -4.42 -0.09; Al(s) -3.67 -0.95 -0.10; Co(s) -3.51 -3.46 -0.07; Co(s) -1.35 -1.91 -0.02"}}, "notes": ["Whatever has over nine atoms other than H is in a wider cell than the rest. Each energy is taken against its own cell's clean slab."], "doubts": ["Some of these results are doubtful; see the notes after them."], "notes_on_the_results": {"doubts": ["CoH(PF2)(PF3)2* had the program's warning on its electronic state: unconfirmed nonmagnetic state.", "The top had the program's warning on its electronic state: unconfirmed nonmagnetic state."]}, "run_times": ["a search for a fragment's poses with the learned potential PET-MAD (125 atoms): 1,781 s on 16 vCPUs (Intel Xeon).", "a search for a step's saddles with the learned potential PET-MAD (125 atoms): 2,236 s on 16 vCPUs (AMD EPYC).", "rev-vdW-DF2 search for a saddle and its ends in our DFT code, with the learned potential PET-MAD choosing the steps, 2 runs (125 atoms): 1,096 to 4,480 s each on 16 vCPUs (AMD EPYC, Intel Xeon).", "rev-vdW-DF2 relaxation of a slab in our DFT code (112 atoms): 90 s on 16 vCPUs (AMD EPYC).", "rev-vdW-DF2 single point on a slab in our DFT code, with a search for lower electronic states, 3 runs (112 to 125 atoms): 39 to 3,246 s each on 16 vCPUs (AMD EPYC, Intel Xeon).", "r²SCAN+rVV10 single point on a slab in our DFT code, with a search for lower electronic states, 2 runs (112 to 125 atoms): 229 to 371 s each on 16 vCPUs (AMD EPYC, Intel Xeon).", "optB88-vdW single point on a slab in our DFT code, with a search for lower electronic states, 2 runs (112 to 125 atoms): 59 to 217 s each on 16 vCPUs (AMD EPYC, Intel Xeon).", "RPBE single point on a slab in our DFT code, with a search for lower electronic states, 2 runs (112 to 125 atoms): 37 s each on 16 vCPUs (AMD EPYC).", "searches for saddles and their ends with a learned potential, and not DFT (125 atoms): 22 s on one shared H100.", "rev-vdW-DF2 force constants of an adsorbate by finite differences in our DFT code, 3 runs (125 atoms): 794 to 1,027 s each on 16 vCPUs (Intel Xeon)."]}